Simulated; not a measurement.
{"formula": "BiSbO4", "space_group": "C2/c", "property": "the electronic and static permittivities, Born charges and optical vibrations at Γ", "method": {"name": "the dielectric response, starting from the crystal as relaxed in HSE06", "program": "our DFT code", "run_in": "HSE06", "as_run": ["Our DFT code calculated the response to a field and the vibrations at Γ by perturbation theory in HSE06, for the relaxed crystal. The force constants come from a coarser k-mesh than usual, and are corrected by the change that r²SCAN shows between the two."], "by_quantity": ["birefringence: HSE06, of the electrons alone, at long wavelengths; in size", "refractive index: HSE06, of the electrons alone, at long wavelengths"], "in_general": "Perturbation theory gives the electronic permittivity and, except in most magnets, the Born charges. Where it can't take the ground state's functional, another stands in. Harmonic vibrations give the ions' part. Against measurements, r²SCAN's electronic permittivity was typically 5% off (HSE06's 2%), at worst 31% high or 66% low, and the top frequency 3%. Across 120 crystals, r²SCAN's static permittivity was typically 4% off below 20, and 21% above. Our DFT code gives the electrons' response and force constants. A repeat uses VASP. Our own scripts take slopes where runs give only forces or Berry phases, impose symmetry and sum rules, find the modes, and apply Gonze and Lee's formulas."}, "notes": ["Our DFT code calculated the response to a field and the vibrations at Γ by perturbation theory in HSE06, for the relaxed crystal. The force constants come from a coarser k-mesh than usual, and are corrected by the change that r²SCAN shows between the two."], "structure": {"cell": {"a": 12.047, "b": 4.9, "c": 5.541, "beta": 103.67}, "sites": [["Bi", "4e", 0, 0.233, 0.25], ["Sb", "4c", 0.25, 0.25, 0], ["O", "8f", 0.0969, 0.0898, 0.9603], ["O", "8f", 0.1889, 0.4769, 0.6998]], "relaxed_in": "HSE06", "starting_structure": "a measured one from the Crystallography Open Database"}, "values": {"electronic_permittivity": 4.6, "static_permittivity": 18.4, "refractive_index": 2.146, "birefringence": 0.115, "lowest_optical_vibration_at_Γ_in_cm⁻¹": 60, "highest_vibration_at_Γ_without_the_longitudinal_shift_in_cm⁻¹": 801, "highest_vibration_at_Γ_with_the_longitudinal_shift_in_cm⁻¹": 801}, "notes_on_the_results": {"notes": ["Electronic permittivity ε∞, with the ions held: 4.40 along b, and from 4.51 to 4.90 in the plane of a and c, with a mean of 4.60. Well below the gap and above the vibrations, the mean gives a refractive index of 2.146, and the birefringence is 0.115.", "Born charges in e, as means over directions: Bi +4.36 (principal values +3.96, +4.09 and +5.04), Sb +5.36 (principal values +4.67, +5.58 and +5.84), O1 −2.50 (principal values −3.46, −2.80 and −1.24), O2 −2.37 (principal values −3.20, −2.27 and −1.63).", "Static permittivity, with the ions free and the cell held: 13.7 along b, and from 17.1 to 24.4 in the plane of a and c, with a mean of 18.4. Of the 13.8 that the ions add to the mean, 3.58 comes from the vibration at 159 cm⁻¹ (kinetic energy 41% O, 37% Bi and 22% Sb), 2.03 from that at 265 cm⁻¹ (73% O and 27% Sb) and 1.83 from that at 82 cm⁻¹ (44% Bi, 40% Sb and 16% O). The polar vibrations' mean frequency, weighted by what each adds and taken over inverse squares, is 161 cm⁻¹.", "Optical vibrations at Γ, without the longitudinal shift, run from 60 to 801 cm⁻¹, and number 33. The lowest one's kinetic energy is 99% Bi, and the highest one's 100% O. With the field that a long polar wave brings, the polar vibrations reach 773 cm⁻¹ at most, so the highest frequency is still the 801 of one that isn't polar."]}, "run_times": {"this_calculation": ["Our DFT code, HSE06 DFPT Γ-point phonons with their ground state (12 atoms, 30 k-points): 3.6 min on 16 vCPUs (Intel Xeon).", "Our DFT code, r²SCAN DFPT Γ-point phonons with their ground state, 2 runs (12 atoms): 13 s (60 k-points) and 15 s (30 k-points) on 16 vCPUs.", "Our DFT code, HSE06 single point (12 atoms, 15 k-points): 7 s on 16 vCPUs (AMD EPYC).", "Our DFT code, HSE06 DFPT permittivity and Born charges with their ground state, 2 runs (12 atoms): 2.5 min (15 k-points) and 4.3 min (60 k-points) on 16 vCPUs.", "Together these used 2.9 vCPU-hours."]}}